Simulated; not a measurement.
{"formula": "CaMgB14", "space_group": "Imma", "property": "point defect", "of": {"defect": "Ca vacancy"}, "method": {"name": "HSE06 supercell at one k-point, with the atoms held where r²SCAN left them after a search in PBEsol, and corrected for its size", "program": "VASP 6.6.1, with our DFT code for the band gap and the permittivities, and pydefect 0.10.1 for the correction"}, "notes": ["Charges from +2 to −2 were calculated, in a supercell of 128 atoms whose images lie 10.2 Å apart. There, at one mean-value k-point, away from Γ, VASP relaxed twelve defect structures with PBEsol, and then, with r²SCAN, the best at each charge that the defect held. A relaxation stops, often at its first step in the second functional, once it is predicted to gain under 4 meV more in the first or 8 meV in the second, and that gain is counted. One that runs out of steps may have up to 50 meV left. The size correction (after Kumagai and Oba) uses a static permittivity of 11.5 to 12.6 by axis.", "The remaining notes are on the crystal's structure and ground state.", "The gap in r²SCAN is typically 20 to 30% too narrow, by our tests."], "values": {"host_band_gap_eV": 1.77, "stable_charges": [1, 0, -1, -2], "transition_levels": [{"charges": "+1/0", "above_valence_band_eV": 0.28, "below_conduction_band_eV": 1.49}, {"charges": "0/-1", "above_valence_band_eV": 0.75, "below_conduction_band_eV": 1.02}, {"charges": "-1/-2", "above_valence_band_eV": 1.21, "below_conduction_band_eV": 0.57}]}, "structure": {"cell": {"a": 5.929, "b": 10.632, "c": 8.256}, "sites": [["Ca", "4e", 0, 0.25, 0.6395], ["Mg", "4c", 0.25, 0.25, 0.25], ["B", "8h", 0, 0.0829, 0.1716], ["B", "8h", 0, 0.1374, 0.3763], ["B", "8h", 0, 0.1654, 0.973], ["B", "16j", 0.158, 0.0599, 0.8392], ["B", "16j", 0.2482, 0.0772, 0.0455]], "relaxed_in": "r²SCAN", "starting_structure": "a calculated one from the Alexandria database"}, "ground_state": {"method": "r²SCAN", "program": "our DFT code", "energy_above_hull_meV_per_atom": 22, "magnetic_order": "none"}, "notes_on_the_results": {"notes": ["VASP then ran HSE06 on four of the defect's structures and on the perfect cell, with the atoms held. Those are the states that were stable in r²SCAN or might become so, and the hybrid hasn't tested any other charge. The valence-band top is the perfect cell's highest level, moved by r²SCAN's step from its k-point to the true top, and the gap of 1.8 eV is HSE06's by our DFT code.", "As the Fermi level rises through the gap, the defect's charge goes from +1 to 0, then −1, then −2. (+1/0) lies 0.28 eV above the valence-band top and 1.49 eV below the conduction-band bottom. (0/−1) lies 0.75 eV above the valence-band top and 1.02 eV below the conduction-band bottom. (−1/−2) lies 1.21 eV above the valence-band top and 0.57 eV below the conduction-band bottom.", "Counting from the valence-band top, the study from r²SCAN's energies, in the same gap, has (+1/0) at 0.40 eV; (0/−1) at 0.72 eV; (−1/−2) at 1.29 eV.", "At a charge of 0, its 16 nearest B (at first 2.48 to 2.90 Å away) move by up to 0.2 Å outwards. At a charge of −1, with one unpaired electron and 53% of the atoms' spin on two B, its 16 nearest B (at first 2.48 to 2.90 Å away) move by under 0.05 Å on average. At a charge of +1, with one unpaired electron and 48% of the atoms' spin on two B, its 16 nearest B (at first 2.48 to 2.90 Å away) move by up to 0.2 Å outwards. At a charge of −2, its 16 nearest B (at first 2.48 to 2.90 Å away) move about 0.05 Å inwards."], "on_the_method": {"known_error": "This sort of defect wasn't checked systematically, but donors' levels deeper than 0.1 eV were 0.3 eV from measured ones on average, and anion vacancies' 0.5 eV."}}, "run_times": {"this_property": ["Our DFT code, r²SCAN single point (32 atoms, 45 k-points): 6 s on 4 vCPUs (AMD EPYC).", "Our DFT code, HSE06 single point with band energies (32 atoms, 75 k-points, bands at 5 k-points): 2.4 min on 16 vCPUs (AMD EPYC).", "Our DFT code, r²SCAN single point with band energies (32 atoms, 75 k-points, bands at 4 k-points): 9 s on 4 vCPUs (AMD EPYC).", "Our DFT code, r²SCAN DFPT Γ-point phonons, permittivity and Born charges with their ground state (32 atoms, 72 k-points, further k-points of its own for the field's response): 73 s on 16 vCPUs (AMD EPYC).", "pydefect, finite-size charge corrections, 17 runs: 2 to 4 s each on 4 vCPUs, summing to 41 s.", "Its runs, timed or not, include those on the perfect crystal, and the semilocal search for the defect's structures."]}}